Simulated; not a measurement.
{"material": "amorphous SiO₂/largely crystalline HfO₂ with an oxide layer of 50% Dy and 50% Li", "family": "dipole layers between amorphous silica and largely crystalline hafnia", "design": {"dopant": "Li", "codopant": "Dy", "share": 50}, "added_cations_1e14_per_cm2": {"Dy": 3.63, "Li": 3.63}, "method": "Learned potentials made this structure. NEP89 quenched the two films, and PET-MAD relaxed them, and then, with every mass set to 25 u, melted the middle of the stack at 5000 K, held it at 3200 K for 4.5 ps, cooled it to 1400 K in 9 ps and then to 100 K, and relaxed it. r²SCAN in our DFT code at 500 eV (PAW, Γ point, dipole correction) then relaxed it for up to 12 steps, towards 0.12 eV/Å. Atoms tagged 0 stayed where the potentials put them, and those tagged 2 moved as one body. The undoped stacks' and crystalline oxides' values were calculated beforehand in our DFT code, with the same PAW files. A threshold shift is the vacuum step of a blank, which is the same stack with a layer of HfO₂, less this stack's. The learned potential is poor for open 4f shells, so it melted Y in place of Dy, and only the DFT relaxation tells the two apart. There Dy is trivalent, with its 4f electrons held in the core, so their levels are left out of the gap.", "check_against_measurements": "This method missed its check: for six elements, differences between mean shifts were 0.32 V off, where 0.25 was allowed and predicting no change gives 0.44. That supports a large change's direction, and not its size. The other quantities are unchecked. Measured with Dy alone, in other stacks: about −0.25 V from a 1 nm cap, of which an unknown share reached the interface (Van Elshocht et al., Journal of Vacuum Science and Technology B 27, 209, 2009). No measured shift was compared for Li.", "limits": "There is no silicon channel, gate metal or fixed charge, and the layer was put at the interface by hand. The potentials have no explicit long-range electrostatics. PET-MAD's energies favour large dipoles more than r²SCAN's do, so it probably exaggerates differences between layers. The slab's free faces can set its gap. The melt's height is fixed by an assumed volume for each oxide, which the added thickness mostly repeats.", "note": "This is one small glass. Its step scatters from glass to glass by 0.6 to 1.2 V, depending on the layer, so only the mean of many is a prediction. A state's shares are as our DFT code divides it among the atoms, and another division would give other shares.", "caution": "Some of these results are doubtful; see the notes after them.", "zero_of_the_shifts": "The blank only adds HfO₂ to HfO₂, which should shift nothing, yet its vacuum step lies 0.26 ± 0.05 V from that of the stack with no layer, for an unknown cause. So the zero of these shifts is unsure by about that much, and those from the blank were mostly more negative than the measured ones.", "threshold_shift_of_all_cells_V": {"mean": -0.614, "standard_error": 0.071, "cells": 128, "mean_from_the_stack_with_no_layer": -0.349}, "r2SCAN": {"vacuum_step_hafnia_less_silica_eV": -1.218, "slab_gap_eV": 4.356, "highest_filled_state_shares": {"O": 0.93, "Si": 0.05, "Hf": 0.0, "Dy": 0.0, "Li": 0.03}, "lowest_empty_state_shares": {"O": 0.4, "Si": 0.0, "Hf": 0.59, "Dy": 0.0, "Li": 0.0}, "threshold_shift_V": -0.205, "largest_force_left_eV_per_angstrom": 0.04, "dopants": {"Dy": {"effective_coordination_number": 4.78, "oxygen_bond_angstrom": 2.258, "share_of_its_oxygens_on_Si": 0.72, "share_of_its_oxygens_on_Hf": 0.44}, "Li": {"effective_coordination_number": 2.99, "oxygen_bond_angstrom": 1.957, "share_of_its_oxygens_on_Si": 0.77, "share_of_its_oxygens_on_Hf": 0.31}}, "Si_O_Si_bridges": 38, "oxygens_on_one_Si": 20, "O_O_bonds": 0}, "structure_from_the_learned_potentials": {"cell_angstrom": [10.5, 10.5, 28.0], "elements": "O O Si O O O O O O Si Si O Si Si Si O O O Si O O O Si O O O Si Si O O Si O O O Si O Si O O Si O O O O O Si O Si O Si Si O O Si Si Si O O O O O Si O O O O Si Si O O O O Hf Hf O Hf O O Hf O Hf O O Hf Hf O Hf O Hf O O O O O O Hf O O O O O Hf O Hf O O Hf Hf O O Hf O O O O O O O O O Hf O O O O Hf O O Hf Hf Hf O O Hf O Hf Hf O O O O O Hf O O O O O Dy Li Dy Li O O Li Dy Li O Dy O", "tags": "1000010001111101010001000001111010010001110111011001110010010001001010101112121211112221212222111111221111212121222121221211221211112222222211221111111111111111", "positions_angstrom": [[5.412, 4.334, 10.065], [2.27, 1.735, 8.238], [4.449, 5.534, 6.04], [8.019, 7.15, 5.047], [8.524, 3.012, 6.272], [10.197, 5.409, 10.289], [5.318, 6.712, 5.299], [0.569, 9.319, 8.487], [6.514, 10.289, 7.538], [2.653, 0.698, 9.442], [2.881, 7.419, 11.384], [5.866, 8.708, 9.61], [4.686, 1.119, 15.539], [2.549, 0.031, 11.709], [6.81, 8.898, 8.355], [3.91, 4.626, 14.723], [5.598, 1.404, 5.674], [8.337, 9.041, 8.98], [6.651, 0.181, 5.939], [6.735, 7.722, 7.245], [9.37, 0.597, 7.691], [4.821, 10.431, 14.517], [8.494, 4.187, 7.384], [1.124, 5.967, 8.163], [9.398, 8.479, 6.738], [2.342, 7.92, 7.016], [1.857, 1.486, 6.65], [9.544, 3.889, 10.068], [3.682, 0.839, 10.745], [3.056, 6.306, 12.583], [9.547, 2.591, 14.854], [7.057, 4.287, 8.085], [4.166, 7.026, 10.479], [2.818, 5.676, 5.946], [5.484, 4.293, 8.429], [7.844, 8.469, 14.059], [4.62, 2.615, 6.172], [8.17, 0.663, 5.503], [8.886, 5.684, 6.968], [5.645, 7.62, 10.776], [2.9, 8.942, 11.92], [8.006, 4.095, 10.586], [1.88, 10.378, 6.418], [6.322, 4.646, 12.61], [10.253, 3.083, 11.253], [1.247, 5.726, 9.756], [4.791, 5.529, 7.635], [3.008, 5.876, 14.15], [10.339, 8.765, 14.95], [1.972, 9.331, 7.651], [1.638, 6.504, 6.696], [5.037, 8.429, 16.859], [5.839, 2.298, 15.565], [6.67, 4.847, 11.071], [9.27, 1.555, 6.368], [6.573, 7.714, 5.625], [1.547, 7.159, 10.533], [0.367, 1.914, 6.091], [4.869, 4.063, 5.44], [9.485, 6.501, 15.338], [4.868, 2.918, 7.774], [9.285, 6.987, 6.086], [3.149, 9.836, 8.643], [7.569, 5.006, 17.027], [9.59, 3.572, 8.412], [6.321, 9.27, 5.153], [9.239, 7.705, 14.249], [9.541, 9.507, 7.994], [1.416, 0.325, 10.51], [3.066, 2.214, 5.852], [2.216, 4.613, 10.266], [0.346, 6.641, 5.694], [4.754, 4.669, 18.847], [8.447, 4.578, 18.767], [8.948, 3.834, 13.991], [3.078, 0.744, 21.416], [3.162, 8.53, 18.787], [8.328, 9.836, 20.937], [4.909, 9.669, 18.733], [6.577, 7.431, 22.95], [9.823, 1.742, 17.704], [8.513, 2.363, 16.103], [10.007, 5.87, 19.265], [6.729, 1.712, 17.484], [10.078, 5.992, 21.427], [3.074, 4.618, 22.9], [8.332, 3.327, 22.523], [8.293, 0.24, 17.396], [4.83, 8.579, 22.521], [8.396, 7.845, 17.337], [1.33, 7.108, 21.134], [4.827, 1.863, 21.13], [4.829, 7.11, 21.132], [3.076, 9.868, 22.884], [0.454, 2.977, 15.679], [8.351, 9.362, 18.817], [10.013, 1.274, 14.062], [0.978, 0.739, 17.166], [5.805, 8.211, 12.234], [10.332, 8.635, 18.61], [10.077, 7.43, 22.95], [3.078, 5.991, 21.427], [3.128, 0.547, 19.265], [1.275, 4.928, 18.778], [4.661, 5.914, 17.327], [10.112, 0.572, 19.333], [6.577, 5.994, 21.424], [2.362, 3.589, 15.718], [10.082, 2.178, 22.943], [4.917, 0.562, 17.111], [8.328, 8.582, 22.522], [3.054, 5.716, 19.376], [8.333, 4.586, 20.944], [1.332, 1.862, 21.125], [1.324, 9.834, 20.936], [8.046, 2.66, 18.653], [6.58, 9.874, 22.893], [1.704, 8.844, 16.731], [4.834, 9.835, 20.938], [10.083, 4.62, 22.901], [1.469, 9.892, 18.68], [3.078, 2.174, 22.95], [6.574, 5.623, 19.252], [1.404, 6.228, 17.19], [4.824, 4.584, 20.944], [4.828, 3.327, 22.525], [3.159, 1.769, 15.512], [6.579, 4.621, 22.895], [3.249, 7.423, 17.073], [6.586, 6.876, 17.282], [10.416, 7.629, 16.765], [5.292, 2.922, 18.271], [8.327, 7.111, 21.132], [10.08, 0.743, 21.417], [6.578, 2.181, 22.946], [1.328, 8.578, 22.521], [6.578, 0.745, 21.418], [3.081, 7.428, 22.953], [10.078, 9.872, 22.892], [8.33, 1.862, 21.13], [9.572, 7.015, 12.803], [2.657, 3.735, 17.665], [1.331, 3.327, 22.523], [1.328, 4.583, 20.942], [6.491, 0.485, 19.232], [6.797, 6.448, 10.667], [10.369, 3.54, 18.387], [6.52, 8.396, 18.922], [10.361, 5.006, 12.755], [0.213, 1.49, 12.15], [1.173, 0.056, 15.013], [3.609, 1.933, 18.098], [3.329, 7.227, 14.981], [1.551, 5.099, 14.302], [7.833, 7.806, 12.198], [5.667, 8.431, 14.378], [3.778, 4.61, 11.047], [6.341, 6.528, 15.299], [6.725, 4.461, 14.809], [1.995, 0.615, 13.065]]}, "structure_after_r2SCAN": {"cell_angstrom": [10.5, 10.5, 28.0], "elements": "O O Si O O O O O O Si Si O Si Si Si O O O Si O O O Si O O O Si Si O O Si O O O Si O Si O O Si O O O O O Si O Si O Si Si O O Si Si Si O O O O O Si O O O O Si Si O O O O Hf Hf O Hf O O Hf O Hf O O Hf Hf O Hf O Hf O O O O O O Hf O O O O O Hf O Hf O O Hf Hf O O Hf O O O O O O O O O Hf O O O O Hf O O Hf Hf Hf O O Hf O Hf Hf O O O O O Hf O O O O O Dy Li Dy Li O O Li Dy Li O Dy O", "tags": "1000010001111101010001000001111010010001110111011001110010010001001010101112121211112221212222111111221111212121222121221211221211112222222211221111111111111111", "positions_angstrom": [[5.366, 4.323, 10.05], [2.27, 1.735, 8.238], [4.449, 5.534, 6.04], [8.019, 7.15, 5.047], [8.524, 3.012, 6.272], [10.132, 5.472, 10.235], [5.318, 6.712, 5.299], [0.569, 9.319, 8.487], [6.514, 10.289, 7.538], [2.662, 0.703, 9.429], [2.853, 7.492, 11.297], [5.832, 8.788, 9.581], [4.606, 1.255, 15.312], [2.55, 0.093, 11.686], [6.81, 8.898, 8.355], [3.834, 4.727, 14.609], [5.598, 1.404, 5.674], [8.336, 9.037, 8.982], [6.651, 0.181, 5.939], [6.735, 7.722, 7.245], [9.37, 0.597, 7.691], [4.747, 10.583, 14.272], [8.494, 4.187, 7.384], [1.124, 5.967, 8.163], [9.398, 8.479, 6.738], [2.342, 7.92, 7.016], [1.857, 1.486, 6.65], [9.513, 3.933, 10.052], [3.686, 0.878, 10.72], [3.14, 6.377, 12.464], [9.425, 2.69, 14.638], [7.057, 4.287, 8.085], [4.077, 7.11, 10.304], [2.818, 5.676, 5.946], [5.484, 4.293, 8.429], [7.74, 8.63, 13.912], [4.62, 2.615, 6.172], [8.17, 0.663, 5.503], [8.886, 5.684, 6.968], [5.568, 7.629, 10.659], [2.884, 8.999, 11.883], [7.977, 4.148, 10.578], [1.88, 10.378, 6.418], [6.227, 4.787, 12.527], [10.234, 3.154, 11.235], [1.198, 5.776, 9.763], [4.791, 5.529, 7.635], [2.961, 5.986, 14.024], [10.235, 8.876, 14.773], [1.972, 9.331, 7.651], [1.638, 6.504, 6.696], [4.917, 8.562, 16.689], [5.756, 2.434, 15.345], [6.627, 4.905, 11.001], [9.27, 1.555, 6.368], [6.573, 7.714, 5.625], [1.472, 7.224, 10.524], [0.367, 1.914, 6.091], [4.869, 4.063, 5.44], [9.383, 6.615, 15.142], [4.868, 2.918, 7.774], [9.285, 6.987, 6.086], [3.149, 9.836, 8.643], [7.476, 5.14, 16.838], [9.59, 3.572, 8.412], [6.321, 9.27, 5.153], [9.123, 7.837, 14.078], [9.541, 9.507, 7.994], [1.414, 0.352, 10.48], [3.066, 2.214, 5.852], [2.146, 4.679, 10.342], [0.346, 6.641, 5.694], [4.638, 4.799, 18.635], [8.343, 4.709, 18.569], [8.813, 3.945, 13.806], [2.963, 0.906, 21.194], [3.056, 8.697, 18.61], [8.213, 9.998, 20.715], [4.813, 9.818, 18.517], [6.462, 7.593, 22.729], [9.713, 1.889, 17.498], [8.407, 2.497, 15.902], [9.898, 6.027, 19.036], [6.636, 1.859, 17.264], [9.962, 6.154, 21.205], [2.959, 4.78, 22.679], [8.216, 3.489, 22.302], [8.194, 0.372, 17.176], [4.714, 8.741, 22.299], [8.291, 7.989, 17.144], [1.214, 7.27, 20.913], [4.711, 2.024, 20.908], [4.713, 7.272, 20.911], [2.961, 10.03, 22.662], [0.355, 3.09, 15.415], [8.244, 9.513, 18.609], [9.87, 1.344, 13.885], [0.883, 0.904, 16.974], [5.727, 8.181, 12.127], [10.224, 8.787, 18.419], [9.961, 7.592, 22.728], [2.963, 6.153, 21.205], [3.013, 0.722, 19.043], [1.162, 5.065, 18.573], [4.57, 6.044, 17.128], [9.991, 0.726, 19.118], [6.462, 6.156, 21.202], [2.261, 3.698, 15.533], [9.967, 2.339, 22.722], [4.842, 0.687, 16.879], [8.213, 8.744, 22.3], [2.941, 5.898, 19.139], [8.218, 4.748, 20.722], [1.217, 2.023, 20.903], [1.208, 9.995, 20.715], [7.948, 2.796, 18.442], [6.465, 10.036, 22.671], [1.59, 8.976, 16.56], [4.718, 9.996, 20.716], [9.968, 4.782, 22.68], [1.368, 10.044, 18.475], [2.963, 2.336, 22.729], [6.458, 5.761, 19.04], [1.293, 6.358, 16.992], [4.708, 4.746, 20.723], [4.712, 3.489, 22.304], [3.086, 1.905, 15.347], [6.463, 4.782, 22.673], [3.141, 7.536, 16.94], [6.485, 7.017, 17.101], [10.308, 7.75, 16.592], [5.19, 3.067, 18.043], [8.211, 7.272, 20.911], [9.965, 0.904, 21.196], [6.463, 2.342, 22.725], [1.213, 8.739, 22.3], [6.463, 0.907, 21.197], [2.965, 7.59, 22.731], [9.962, 10.034, 22.67], [8.214, 2.023, 20.909], [9.437, 7.165, 12.622], [2.544, 3.863, 17.479], [1.216, 3.488, 22.301], [1.213, 4.744, 20.72], [6.386, 0.641, 19.013], [6.716, 6.47, 10.483], [10.251, 3.698, 18.151], [6.415, 8.546, 18.734], [10.254, 5.155, 12.68], [0.166, 1.529, 12.022], [1.032, 0.165, 14.875], [3.51, 2.068, 17.846], [3.22, 7.343, 14.853], [1.488, 5.242, 14.124], [7.751, 8.023, 12.049], [5.566, 8.557, 14.229], [3.738, 4.685, 11.085], [6.246, 6.667, 15.134], [6.64, 4.572, 14.681], [1.968, 0.717, 13.006]]}, "notes_on_the_results": {"known_limit": "Where our DFT code holds a lanthanide's 4f shell in the core, it uses pslibrary's PAW files with an added f projector. That projector was set by agreement with VASP, so a repeat in VASP isn't wholly independent. "}, "run_times": ["melt and quench of 2 cells with the learned potential PET-MAD, 64 runs (160 atoms): 2,082 to 7,195 s each on 4 vCPUs (AMD EPYC, Intel Xeon).", "r²SCAN relaxation in our DFT code, 128 runs (160 atoms): 103 to 866 s each on 16 vCPUs (AMD EPYC, Intel Xeon).", "HSE06 single point in our DFT code, 4 runs (160 atoms): 633 to 886 s each on 16 vCPUs (AMD EPYC, Intel Xeon)."]}